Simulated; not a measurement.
{"formula": "NaAu2", "space_group": "Fd-3m", "property": "relaxed structure and formation energy", "method": {"name": "r²SCAN", "program": "dft", "known_error": "On alloys and other crystals with few anions or none in our tests, it missed measured formation enthalpies by 0.05 eV per atom and volumes by 1.5% on average."}, "notes": ["A learned potential took the relaxation's first steps, and DFT finished it. No distortion of lower symmetry was looked for, except any that an order of spins or orbitals brings, so the crystal may be unstable against one.", "The values with spin–orbit coupling rest on a further run, with no atom moved. All the others leave it out.", "The hull is built from a list of measured and predicted phases of these elements, in the same method. Most of those were relaxed by a learned potential and then loosely by DFT, which in a few left the potential's cell as it was.", "In our tests the cohesive energies of 22 transition metals missed by 0.4 eV per atom on average, and a compound carries its elements' errors in proportion.", "The states at the Fermi level are averaged over about 0.1 eV.", "The formation energy is relative to bcc Na and fcc Au."], "caution": "Some of these results are doubtful; see the notes after them.", "values": {"formation_energy_eV_per_atom": -0.386, "energy_above_hull_meV_per_atom": 0, "cohesive_energy_eV_per_atom": 3.03, "band_gap_eV": 0.0, "states_at_fermi_level_per_eV_per_atom": 0.25, "unenhanced_sommerfeld_coefficient_mJ_per_K2_per_mol_of_atoms": 0.59, "density_g_per_cm3": 11.46, "volume_Å3_per_atom": 20.13, "magnetic_order": "none", "formation_energy_with_spin_orbit_eV_per_atom": -0.39, "band_gap_with_spin_orbit_eV": 0.0, "states_at_fermi_level_with_spin_orbit_per_eV_per_atom": 0.25, "dimensions_of_bonding": 3, "is_polar": false, "nearest_neighbours_Å": {"Au–Au": 2.77, "Na–Au": 3.25}, "neighbours": {"Na": "12 Au at 3.25 Å and 4 Na at 3.40 Å", "Au": "6 Au at 2.77 Å and 6 Na at 3.25 Å [icosahedron]"}, "lowest_mixture_of_other_formulas": [{"formula": "Na2Au3", "space_group": "Immm", "share_of_atoms": 0.556, "formation_energy_eV_per_atom": -0.349, "structure_is_by_analogy": true}, {"formula": "NaAu3", "space_group": "P6_3/mmc", "share_of_atoms": 0.444, "formation_energy_eV_per_atom": -0.296, "structure_is_from": "Alexandria"}], "energy_above_that_mixture_meV_per_atom": -60}, "measured": ["Measured at an unlisted temperature: a = 7.790 Å (Haucke, Naturwissenschaften 25, 61, 1937; COD 1510444). Cells that old were often given in kX units, and so may be 0.2% too short. The relaxed volume is 2.2% larger.", "The measured quadrupole splitting of its Au atoms is 3.743 mm/s, at 4.2 K, by Mössbauer spectroscopy (quoted by Schwerdtfeger et al., The Journal of Chemical Physics, 2005).", "Measured: volume 20.16 Å³/atom (diffraction)."], "structure": {"origin_choice": 2, "cell": {"a": 7.847}, "sites": [["Na", "8a", 0.125, 0.125, 0.125], ["Au", "16d", 0.5, 0.5, 0.5]], "relaxed_in": "r²SCAN", "before_relaxation": {"source": "a measured one from the Crystallography Open Database", "space_group": "Fd-3m", "origin_choice": 2, "cell": {"a": 7.79}, "sites": [["Na", "8a", 0.125, 0.125, 0.125], ["Au", "16d", 0.5, 0.5, 0.5]]}}, "notes_on_the_results": {"notes": ["Learned potentials relaxed some other structures of this formula and put them higher, and DFT didn't calculate them, so one may still be lower. The nearest is in space group P6_3/mmc, and is estimated to lie about 15 meV per atom higher.", "The relaxed crystal is itself among the listed phases, one from the Materials Project, and the Materials Project or the COD lists a sample in its space group.", "No lower state came from starting with parallel spins."]}, "run_times": {"relaxation_and_ground_state": ["r²SCAN single point, 5 runs (6 atoms): from 3 s (7×7×7 k-mesh, light settings) to 13 s (7×7×7 k-mesh, spin-polarised, light settings) on 4 vCPUs, summing to 36 s.", "r²SCAN relaxation (6 atoms, 7×7×7 k-mesh, 4 steps): 12 s on 4 vCPUs (Intel Xeon).", "r²SCAN single point with band energies (6 atoms, 7×7×7 k-mesh, bands at 72 k-points): 8 s on 4 vCPUs (AMD EPYC).", "r²SCAN single point with density of states (6 atoms, 6×6×6 k-mesh, 12×12×12 k-mesh for the density of states): 8 s on 4 vCPUs (AMD EPYC).", "r²SCAN+SOC single point with density of states (6 atoms, 6×6×6 k-mesh, 12×12×12 k-mesh for the density of states): 15 s on 16 vCPUs (AMD EPYC).", "Together these used 8.3 vCPU-minutes."]}}